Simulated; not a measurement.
{"formula": "Cs3Ce2AcSe6", "space_group": "C2/m", "property": "band gap", "method": {"name": "HSE06, without phonons or spin–orbit coupling", "program": "dft", "known_error": "We have no test on such magnets, and in our tests on 44 magnetic insulators of 3d metals HSE06 missed the measured gap by 0.7 eV on average."}, "notes": ["Spin–orbit coupling, which is left out, splits a partly filled f shell, and may change this gap markedly.", "Coordinates of k are in the reciprocal axes of the conventional cell.", "The remaining notes are on the crystal's structure and ground state.", "r²SCAN leaves the 4f electron of trivalent Ce at the Fermi level, which can make an insulator a metal. A partly filled 4f shell has several states in r²SCAN, and a calculation can end in one that is up to 0.1 eV per atom above the lowest.", "r²SCAN+rVV10 can choose the wrong magnetic order, or give one to a crystal that really has none."], "structure": {"cell": {"a": 7.744, "b": 13.411, "c": 8.717, "beta": 107.23}, "sites": [["Cs", "2a", 0, 0, 0], ["Cs", "4g", 0, 0.3352, 0], ["Ce", "4h", 0, 0.1668, 0.5], ["Ac", "2d", 0, 0.5, 0.5], ["Se", "4i", 0.221, 0, 0.6933], ["Se", "8j", 0.2365, 0.3283, 0.6942]], "relaxed_in": "r²SCAN+rVV10", "starting_structure": "a calculated one from the Alexandria database"}, "values": {"band_gap_eV": 3.01, "gap_type": "indirect", "valence_top_at": "Γ", "conduction_bottom_at": "zone-boundary point k = (0, 1, 0)", "least_direct_gap_eV": 3.19, "least_direct_gap_at": "zone-boundary point k = (0.5, 0.5, −0.5)", "band_gap_with_spin_orbit_eV": null}, "ground_state": {"method": "r²SCAN+rVV10", "program": "dft", "energy_above_hull_meV_per_atom": 3, "band_gap_eV": 1.03, "band_gap_with_spin_orbit_eV": 0.99, "magnetic_order": "antiferromagnetic"}, "notes_on_the_results": {"notes": ["HSE06 with spin–orbit coupling isn't set up here for magnets. The change that the coupling makes in r²SCAN+rVV10 would leave a gap of 2.97 eV, but what it does to this partly filled shell there needn't hold in HSE06."]}, "run_times": {"this_property": ["HSE06 single point with band energies (12 atoms, 18 k-points, bands at 5 k-points, spin-polarised): 6.7 min on 32 vCPUs (Intel Xeon)."]}}